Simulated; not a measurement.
{"formula": "La3MgAg4", "space_group": "P4/mmm", "property": "optical response and colour of a metal", "method": {"name": "r²SCAN", "program": "dft", "known_error": "In our tests on 21 metals, its reflectance near 633 nm missed the measured one by 4 percentage points in the median, but by 19 to 28 in copper, TiN and AuAl₂, and in an earlier test by 38 in VN."}, "notes": ["The spectrum is that of independent particles, without local fields or spin–orbit coupling. The free electrons' damping isn't calculated, but taken as 0.1 eV. The transitions between bands are smeared by 0.1 eV, and their lifetimes, which would smooth peaks and dips, are left out.", "A reflectance is a flat surface's at normal incidence, and the colour is that of its mirror reflection in daylight. They and ε are means over polarisations. The film is free-standing and has that mean ε, and the sunlight is AM1.5G. The sphere is far smaller than the wavelength, and a value for a range is a mean over photon energy.", "r²SCAN puts the filled d bands of Ag too high, so any transitions from them begin too low, in a true metal by some tenths of an eV. r²SCAN misplaces the f levels of La, so the transitions from or to them are unreliable.", "The lowest plasmon is taken as the first energy at which ε₁ rises through zero with an ε₂ under 2, or under 5 if that zero is sharp. The strongest peak of energy loss can lie far higher. Over 8 eV ε₁ often grazes zero, so the plasmon can be many eV wide, and another zero could have counted. Its energy hasn't been tested against measurement."], "values": {"unscreened_plasma_energy_of_free_electrons_eV": 3.42, "least_unscreened_plasma_energy_over_polarisations_eV": 3.23, "polarisation_of_plasmon_and_onset": "none, as they are those of the mean ε", "lowest_plasmon_eV": 10.73, "interband_onset_eV": null, "reflectance_percent": {"450 nm": 52, "550 nm": 54, "633 nm": 58, "650 nm": 59}, "permittivity_at_633_nm": {"ε1": -5.6, "ε2": 14}, "interband_ε2": {"0.5 eV": 76, "0.75 eV": 53, "1 eV": 39, "1.25 eV": 23, "1.5 eV": 16, "2 eV": 13, "3 eV": 7.5, "5 eV": 6.0}, "plasmonic_quality_−ε1/ε2_at_633_nm": 0.4, "colour_CIELAB": {"L*": 79, "a*": 2, "b*": 2, "C*": 3}, "sunlight_absorbed_by_an_opaque_piece_percent": 38, "daylight_through_a_10_nm_film_percent": 34, "width_of_hyperbolic_range_eV": 0.0, "absorption_of_a_small_sphere_in_water_um2_per_um3": {"400 to 700 nm": 26, "700 to 1350 nm": 6.0}, "mean_interband_ε2_from_800_to_2500_nm": 39}, "structure": {"cell": {"a": 5.221, "c": 7.497}, "sites": [["Mg", "1a", 0, 0, 0], ["La", "1b", 0, 0, 0.5], ["La", "1c", 0.5, 0.5, 0], ["La", "1d", 0.5, 0.5, 0.5], ["Ag", "4i", 0, 0.5, 0.2324]], "relaxed_in": "r²SCAN", "starting_structure": "a guess, made by putting other elements into a known structure and scaling its cell"}, "ground_state": {"method": "r²SCAN", "program": "dft", "energy_above_hull_meV_per_atom": 59, "magnetic_order": "none"}, "notes_on_the_results": {"notes": ["The free electrons' plasma energy is 3.42 eV (3.5 across c and 3.2 along c). The mean ε₁ first rises through zero at 4.42 eV, but with an ε₂ of 4.4 that is too damped to count as a plasmon. With such a loss a zero counts only if its width is under a fifth of its energy, and this one's width is 1.71 eV. The lowest zero that is sharp, or has little loss, is the plasmon at 10.73 eV.", "Up to 8 eV, the mean ε₂ of the transitions between bands has a local peak of 7.3 at 5.6 eV. It is already over 1 at 0.3 eV, the lowest energy that is looked at, so no onset is given. A clear window, in which it stays under 1 just above the plasmon, is looked for only where the plasmon lies under 5 eV.", "At 633 nm, depending on the polarisation, it reflects 56% across c and 61% along c, a contrast of 5 points.", "Between 0.5 and 5 eV, a small sphere of it in water absorbs with its most prominent peak at 4.24 eV, where its cross-section for each volume is 71 μm² per μm³ and ε is −0.94 + 4.2i for the polarisation that absorbs most. The sphere's plasmon needs ε₁ near −3.5 and a small ε₂.", "From 5.44 eV to 5.61 eV, ε₁ is negative for one polarisation and positive for another. But to count as hyperbolic it has to be larger in size than ε₂ in both, and no such range is 0.05 eV wide. Within that stretch it comes nearest at 5.54 eV, where ε is −0.34 + 7.1i across c and 0.33 + 7.2i along c."]}, "run_times": {"this_property": ["r²SCAN single point with independent-particle optics (8 atoms, 294 k-points, 147-point k-mesh for the optics, 154 bands, k·p interpolation between the k-points): 92 s on 4 vCPUs (AMD EPYC)."]}}